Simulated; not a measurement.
{"formula": "Sr2Cu(OH)6", "space_group": "P2_1/c", "property": "magnetic ground state among collinear orders", "method": {"name": "r²SCAN+U (U = 3 eV on Cu)", "program": "dft", "known_error": "It can choose the wrong order, or give one to a crystal that really has none, and on three antiferromagnets of divalent Cu in our tests, r²SCAN with a U made the strongest coupling 1.3 to 1.9 times the measured one. Its competing phases and elements may have used one too. Put on one zero, their energies agreed within 0.13 meV per atom in nine of ten, but about one magnetic run in fifty ended in another state."}, "notes": ["The moments are spins alone, and a site's is that within a sphere whose radius is about 0.4 of its atom's shortest bond.", "A label such as O1 counts that element's sites, in the structure's order.", "In our tests on ten oxides and oxychlorides of divalent Cu, the gap in r²SCAN with a U missed measured ones by 0.4 eV on average, and was from 1.0 too narrow to 0.4 too wide."], "caution": "Some of these results are doubtful; see the notes after them.", "values": {"magnetic_order": "antiferromagnetic", "kind_of_order_is_decided_in_this_method": false, "net_moment_μB_per_formula_unit": 0.0, "site_moments_μB": {"Cu": [0.71, -0.71], "O1": [0.03, -0.03], "O2": [0.03, -0.03]}, "list_of_orders": [{"order": "spins opposed in all of the Cu–Cu pairs at 5.75 Å, none at 5.88 Å and none at 6.20 Å", "energy_meV_per_magnetic_atom": -0.3}, {"order": "the ground state's order (spins opposed in 2/3 of the Cu–Cu pairs at 5.75 Å, all at 5.88 Å and none at 6.20 Å)", "energy_meV_per_magnetic_atom": -0.2}, {"order": "spins opposed in 1/3 of the Cu–Cu pairs at 5.75 Å, half at 5.88 Å and none at 6.20 Å", "energy_meV_per_magnetic_atom": -0.1}, {"order": "spins opposed in 1/3 of the Cu–Cu pairs at 5.75 Å, half at 5.88 Å and all at 6.20 Å", "energy_meV_per_magnetic_atom": -0.1}, {"order": "parallel spins", "energy_meV_per_magnetic_atom": 0}]}, "structure": {"cell": {"a": 5.742, "b": 6.197, "c": 9.682, "beta": 124.37}, "sites": [["Sr", "4e", 0.288, 0.076, 0.7483], ["Cu", "2a", 0, 0, 0], ["O", "4e", 0.1285, 0.0324, 0.2357], ["O", "4e", 0.2001, 0.7242, 0.0463], ["O", "4e", 0.4387, 0.2351, 0.064], ["H", "4e", 0.2724, 0.578, 0.8003], ["H", "4e", 0.288, 0.7257, -0.0155], ["H", "4e", 0.3149, 0.1663, 0.4742]], "relaxed_in": "r²SCAN+U (U = 3 eV on Cu)", "starting_structure": "a measured one from the Crystallography Open Database"}, "ground_state": {"method": "r²SCAN+U", "program": "dft", "energy_above_hull_meV_per_atom": 0}, "notes_on_the_results": {"notes": ["By their coarse meshes of k-points, the list's energies can be several meV off.", "The lowest orders that were compared lie within 1 meV per magnetic atom of each other, so in this method the crystal would order only below about 10 K, if at all, unless other pairs of spins couple more strongly.", "The magnetic order is undecided, since the lowest states are too close to rank with confidence. One of them has a net moment of 1.0 μB per formula unit, and the values are for another. Spins are opposed in 2/3 of the Cu–Cu pairs at 5.75 Å and in all at 5.88 Å. The spins form alternating (001) layers, 4.0 Å apart.", "This is the lowest state found from nine collinear starts. The list's distances and energies, per Cu, are from rougher runs with fewer k-points, on the structure relaxed from parallel spins. With the full k-points, and relaxed only where that promised a gain, this state lies 0.2 meV per Cu below parallel spins. Relaxing this order promised next to no gain, so its structure is the one to which the parallel start relaxed. The order that is lowest in the list has no final run to set against this one, so the pattern of the opposed spins is in doubt. The gap depends on the order: in r²SCAN+U and on the same k-points, another state, with a net moment of 1.0 μB per formula unit, has a gap that is 0.14 eV narrower. The list leaves out further states, from −0.1 up.", "The electrons with a U may settle in several states, and this is the lowest that a search found in this cell."]}}